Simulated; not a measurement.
{"formula": "Nb4O5", "space_group": "P4_2/nmc", "property": "orbital make-up of the electronic states", "method": {"name": "r²SCAN, with Löwdin's projections of the states", "program": "our DFT code", "known_error": "In our tests on 61 crystals, our DFT code and VASP agreed within 0.05 eV on a centre and 1 point on a share nine times in ten, but another choice of orbitals often changes a share by 10 to 60% of itself, and typically moves a centre by 0.1 eV, or by 0.3 for an early metal's d and 0.7 for a metal's p."}, "notes": ["Our DFT code projects the states on free atoms' orbitals, made orthogonal by Löwdin's method, and our own script averages over energy, so counts and shares are approximate.", "A shell's centre is the mean energy of the middle 80% of its filled states, over all its element's atoms, and its marks are the means around their 10% and 90% points. Its count includes its share of the bonds, so a formally empty shell has one too.", "What a shell has below the lowest energy that is counted, as in the 2s bands of N, O and F, is left out, so its count can be short.", "Energies are from the valence-band top, and states are counted down to −12 eV. A shell may have gaps between its marks, so its centre is a mean and needn't be a level. Weight in a distant band can pull a mark far out, and the centre too.", "The shares of the highest filled and the lowest empty state are means over any states that are degenerate with them. Those within 0.3 eV can differ, since a flatter band nearby can outweigh that state.", "The rest of the states lies in shells that aren't named, such as most elements' outer s, or in no orbital, as between the atoms. Most metals' empty p shells aren't projected on, so their neighbours' counts and shares take in part of that weight.", "The remaining notes are on the crystal's structure and ground state.", "r²SCAN can choose the wrong magnetic order, or give one to a crystal that really has none."], "caution": "The crystal's structure or ground state is in some doubt; see the notes after the results.", "structure": {"origin_choice": 2, "cell": {"a": 6.657, "c": 4.818}, "sites": [["Nb", "8g", 0.25, 0.046, 0.0456], ["O", "2a", 0.75, 0.25, 0.75], ["O", "8f", 0.5365, 0.4635, 0.25]], "relaxed_in": "r²SCAN", "starting_structure": "a measured one from the Crystallography Open Database"}, "values": {"filled_shells": {"Nb 4d": {"electrons_per_atom": 3.3, "centre_eV": -3.23, "lower_mark_eV": -7.5, "upper_mark_eV": -0.5}, "O 2p": {"electrons_per_atom": 4.9, "centre_eV": -5.82, "lower_mark_eV": -7.6, "upper_mark_eV": -3.6}}, "shares_within_0.3_eV_of_the_valence_band_top_percent": {"Nb 4d": 75, "O 2p": 20, "the rest": 6}, "shares_within_0.3_eV_of_the_conduction_band_bottom_percent": {"Nb 4d": 81, "O 2p": 11, "the rest": 8}, "shares_of_the_highest_filled_state_percent": {"Nb 4d": 64, "O 2p": 31, "the rest": 5}, "shares_of_the_lowest_empty_state_percent": {"Nb 4d": 80, "O 2p": 12, "the rest": 8}}, "ground_state": {"method": "r²SCAN", "program": "our DFT code", "energy_above_hull_meV_per_atom": 14, "magnetic_order": "antiferromagnetic"}, "notes_on_the_results": {"notes": ["The remaining notes are on the crystal's structure and ground state.", "In r²SCAN, a gap as narrow as this crystal's is often half the real one, or less."]}, "run_times": {"this_property": ["Our DFT code, r²SCAN single point with density of states (36 atoms, 54 k-points, 432-point k-mesh for the density of states, spin-polarised): 2.2 min on 16 vCPUs (Intel Xeon)."]}}